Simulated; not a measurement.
{"material": "amorphous Al₉₄Te₆ oxide", "family": "optical oxide films and glasses", "design": {"base": "Al", "second": "Te", "second_percent": 6, "third": null, "third_percent": 0, "fourth": null, "fourth_percent": 0}, "nominal_atomic_percent": {"Al": 37.15, "O": 60.47, "Te": 2.37}, "method": "One cell of this glass, which learned potentials quenched from the melt and DFT then relaxed. One cell's values scatter about the glass's. Springs kept the hot anions from pairing. So fast a quench leaves more disorder than a real glass has, and the composition may really crystallise or unmix. VASP then calculated the cells in r²SCAN+rVV10 at one k-point, without spin. A cell counts as relaxed if no force is over 0.15 eV/Å. A learned potential proposes how the ions follow a strain or a field, and directions in which it slides are pinned. That can leave one cell's modulus a fifth too high. The moduli are Voigt's averages, an upper bound. Neighbours are counted within 1.32 times the cation's usual distance to its three nearest anions, and their means are over the cations. The mean bond length averages each kind of bond's median. The formation energy is from the elements' crystals and molecules, whose runs had their own cutoff and k-meshes, with no correction. The electrons' responses are plain r²SCAN's. The spectrum is of independent electrons on a finer mesh, with the empty bands raised by HSE06's shift. Tauc's line is fitted where α is 30,000 to 100,000 per cm, and no gap is given where it ends well below the cells' lowest transitions. The index is at 633 nm, from ε∞ in a finite field, with that spectrum's dispersion.", "check_against_measurements": {"summary": "Against measurements on dense films and bulk glasses of oxides and oxynitrides, this method's mean error, and its root-mean-square error in a change, were: density 1% low and 5% (45 cases); Young's modulus 18% low and 21% (29 cases); index 1% high and 3% (34 cases); dielectric constant κ 3% low and 37% (76 cases); Tauc gap 13% low and 23% (31 cases, and 1 with no value). Over amorphous materials of all sorts, they were 1% high and 2% for 50 bond lengths, and 1% high and 13% for 53 coordination numbers. No formation energy or thermal conductivity was compared.", "properties": {"density": {"bar": "met", "least_change_taken_as_resolved": "12%"}, "Young's modulus": {"bar": "missed, with an error in a change of 21% (23% among films), against a bar of 11% and 64% for predicting no change", "least_change_taken_as_resolved": "26%"}, "refractive index": {"bar": "missed, with an error in a change of 4.1% among films, against a bar of 3.5% and 19% for predicting no change", "least_change_taken_as_resolved": "7%"}, "dielectric constant κ": {"bar": "missed, with an error in a change of 37% (45% among films), against a bar of 15% and 90% for predicting no change", "least_change_taken_as_resolved": "57%"}, "Tauc gap": {"bar": "missed, with an error in a change of 23%, against a bar of 9% and 39% for predicting no change", "least_change_taken_as_resolved": "26%"}, "mean bond length": {"bar": "missed, with an error in a change of 2.7% among films, against a bar of 2% and 22% for predicting no change", "least_change_taken_as_resolved": "4%"}, "mean coordination number": {"bar": "missed, with an error in a change of 13% (15% among films), against a bar of 10% and 69% for predicting no change", "least_change_taken_as_resolved": "17%"}}}, "atoms_in_the_cell": {"Al": 38, "O": 61, "Te": 2}, "density_g_per_cm3": 3.443, "youngs_modulus_gpa": 152.249, "mean_coordination": 4.625, "mean_bond_length_angstrom": 1.832, "formation_energy_ev_per_atom": -3.089, "static_dielectric_constant": 10.696, "refractive_index": 1.734, "bulk_modulus_gpa": 105.078, "shear_modulus_gpa": 60.487, "electronic_dielectric_constant": 2.948, "hse06_gap_between_levels_at_gamma_ev": 4.594, "failures": [], "structure_from_the_learned_potential": {"cubic_cell_side_angstrom": 10.285, "positions_angstrom": {"Al": [[9.45, 3.849, 9.968], [9.603, 7.034, 3.214], [7.986, 2.822, 2.228], [2.125, 4.096, 9.531], [7.296, 1.115, 7.642], [1.63, 3.315, 1.899], [4.827, 9.45, 8.873], [5.597, 4.559, 3.068], [8.347, 0.031, 5.461], [4.314, 8.641, 1.248], [3.097, 7.116, 9.129], [7.096, 6.28, 5.208], [8.093, 9.96, 2.685], [6.793, 4.196, 7.338], [0.298, 1.602, 3.878], [2.788, 0.282, 3.303], [1.58, 7.787, 2.083], [0.059, 6.979, 10.108], [10.113, 4.336, 4.094], [1.619, 9.632, 9.823], [6.809, 5.099, 0.262], [1.87, 3.522, 6.443], [6.894, 7.353, 2.309], [6.8, 0.61, 0.445], [3.716, 5.589, 1.067], [0.15, 8.429, 7.554], [6.377, 8.324, 6.945], [8.896, 6.063, 7.742], [0.755, 9.145, 5.058], [2.732, 5.446, 3.898], [4.121, 5.34, 6.149], [3.364, 9.631, 6.185], [9.65, 2.862, 6.935], [7.606, 8.227, 9.898], [1.591, 6.126, 7.172], [4.717, 7.951, 4.252], [0.562, 1.35, 8.722], [4.35, 2.226, 7.458]], "O": [[9.463, 2.525, 8.774], [3.674, 9.331, 4.464], [5.878, 2.22, 0.384], [9.554, 5.474, 9.347], [0.004, 6.575, 1.657], [9.479, 2.955, 3.142], [2.804, 9.257, 2.019], [10.246, 6.719, 6.786], [9.33, 0.288, 3.887], [8.102, 3.945, 0.863], [1.365, 4.467, 7.922], [4.615, 8.884, 7.152], [6.696, 4.953, 8.863], [3.664, 3.589, 6.511], [9.586, 9.182, 6.056], [5.186, 9.922, 0.403], [9.077, 7.823, 8.992], [3.42, 6.282, 7.554], [5.938, 5.052, 6.021], [0.755, 3.577, 0.366], [7.603, 6.889, 6.844], [1.319, 4.509, 3.176], [0.392, 9.903, 8.534], [0.336, 3.127, 5.312], [6.573, 3.092, 3.255], [1.298, 7.308, 8.671], [2.823, 6.49, 2.386], [9.097, 5.737, 4.299], [6.645, 5.94, 3.463], [3.148, 3.747, 1.118], [6.166, 7.831, 5.21], [3.559, 3.091, 9.006], [4.331, 1.221, 3.092], [2.478, 5.704, 10.068], [1.713, 1.093, 10.015], [0.751, 8.005, 3.69], [5.405, 4.977, 1.352], [5.337, 8.127, 2.595], [1.805, 8.757, 6.443], [1.979, 5.194, 5.591], [7.036, 9.961, 6.634], [3.996, 1.043, 6.104], [4.303, 7.159, 0.268], [8.565, 4.339, 6.977], [1.616, 1.722, 2.635], [7.522, 0.469, 9.188], [6.172, 2.519, 7.385], [7.942, 1.187, 1.717], [8.564, 1.573, 6.404], [4.073, 4.282, 3.798], [3.854, 6.566, 4.836], [6.867, 0.244, 4.068], [1.132, 2.059, 7.241], [6.277, 8.357, 8.779], [1.489, 0.384, 4.579], [3.166, 8.939, 9.342], [0.872, 8.476, 0.595], [7.337, 6.75, 0.699], [4.485, 0.908, 8.679], [8.243, 8.156, 3.194], [7.523, 9.225, 1.096]], "Te": [[5.509, 1.611, 4.474], [4.035, 1.835, 0.187]]}}, "structure_relaxed_by_dft": {"cubic_cell_side_angstrom": 10.286, "positions_angstrom": {"Al": [[9.448, 3.854, 9.968], [9.595, 7.035, 3.219], [7.987, 2.826, 2.227], [2.133, 4.094, 9.545], [7.306, 1.114, 7.643], [1.633, 3.319, 1.901], [4.832, 9.447, 8.869], [5.589, 4.569, 3.066], [8.35, 0.03, 5.463], [4.311, 8.646, 1.25], [3.094, 7.122, 9.128], [7.1, 6.286, 5.203], [8.083, 9.965, 2.695], [6.794, 4.195, 7.336], [0.302, 1.599, 3.883], [2.796, 0.28, 3.308], [1.579, 7.783, 2.087], [0.065, 6.973, 10.106], [10.114, 4.334, 4.096], [1.622, 9.635, 9.827], [6.798, 5.098, 0.262], [1.878, 3.521, 6.451], [6.892, 7.367, 2.303], [6.8, 0.608, 0.444], [3.707, 5.596, 1.064], [0.151, 8.43, 7.553], [6.381, 8.323, 6.944], [8.901, 6.065, 7.733], [0.76, 9.137, 5.061], [2.736, 5.437, 3.902], [4.131, 5.345, 6.164], [3.365, 9.637, 6.185], [9.655, 2.863, 6.933], [7.611, 8.222, 9.901], [1.592, 6.122, 7.175], [4.715, 7.949, 4.255], [0.555, 1.347, 8.725], [4.356, 2.227, 7.454]], "O": [[9.466, 2.531, 8.774], [3.671, 9.326, 4.467], [5.875, 2.218, 0.384], [9.545, 5.476, 9.342], [10.274, 6.582, 1.656], [9.479, 2.952, 3.144], [2.803, 9.258, 2.02], [10.252, 6.72, 6.785], [9.326, 0.294, 3.889], [8.096, 3.947, 0.858], [1.376, 4.466, 7.93], [4.619, 8.888, 7.148], [6.669, 4.938, 8.866], [3.675, 3.596, 6.516], [9.59, 9.178, 6.055], [5.187, 9.926, 0.405], [9.084, 7.829, 8.995], [3.423, 6.282, 7.557], [5.947, 5.05, 6.013], [0.745, 3.584, 0.374], [7.603, 6.888, 6.847], [1.316, 4.515, 3.176], [0.401, 9.901, 8.533], [0.338, 3.129, 5.318], [6.57, 3.1, 3.254], [1.298, 7.307, 8.665], [2.821, 6.489, 2.392], [9.089, 5.734, 4.302], [6.644, 5.947, 3.455], [3.137, 3.754, 1.089], [6.17, 7.837, 5.205], [3.567, 3.085, 9.005], [4.35, 1.204, 3.093], [2.462, 5.714, 10.069], [1.702, 1.094, 10.027], [0.747, 8.001, 3.691], [5.394, 4.981, 1.349], [5.329, 8.124, 2.596], [1.81, 8.758, 6.445], [1.981, 5.193, 5.593], [7.046, 9.959, 6.64], [3.993, 1.047, 6.103], [4.295, 7.164, 0.269], [8.567, 4.337, 6.98], [1.629, 1.734, 2.651], [7.536, 0.473, 9.193], [6.182, 2.514, 7.376], [7.927, 1.187, 1.724], [8.574, 1.569, 6.407], [4.06, 4.255, 3.771], [3.872, 6.547, 4.831], [6.854, 0.262, 4.078], [1.137, 2.06, 7.248], [6.283, 8.359, 8.78], [1.486, 0.377, 4.578], [3.167, 8.946, 9.34], [0.887, 8.464, 0.59], [7.328, 6.747, 0.696], [4.492, 0.909, 8.681], [8.238, 8.164, 3.204], [7.516, 9.216, 1.104]], "Te": [[5.514, 1.636, 4.466], [4.044, 1.827, 0.176]]}}, "run_times": ["melt and quench on the learned potential PET-MAD-S 1.6 (with VASP's single points, to correct its pressure), 6 runs (99 to 101 atoms): 6,339 to 8,358 s each on 4 vCPUs (AMD EPYC).", "r²SCAN+rVV10 relaxation in VASP, 6 runs (99 to 101 atoms): 328 to 1,816 s each on 16 vCPUs (AMD EPYC).", "r²SCAN response to a field in VASP, 4 runs (99 to 101 atoms): 599 to 910 s each on 16 vCPUs (AMD EPYC).", "r²SCAN+rVV10 force constants in VASP, 4 runs (99 to 101 atoms): 339 to 673 s each on 16 vCPUs (AMD EPYC).", "r²SCAN+rVV10 elastic constants in VASP, 6 runs (99 to 101 atoms): 600 to 800 s each on 16 vCPUs (AMD EPYC).", "HSE06 levels in VASP, 4 runs (99 to 101 atoms): 74 to 117 s each on 16 vCPUs (AMD EPYC, Intel Xeon).", "r²SCAN optical spectrum in VASP, 4 runs (99 to 101 atoms): 341 to 691 s each on 16 vCPUs (AMD EPYC)."]}